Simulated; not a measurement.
{"formula": "LiAgSnCl6", "space_group": "P-31c", "property": "Mössbauer parameters", "of": {"nucleus": "119Sn"}, "method": {"name": "r²SCAN", "program": "dft", "known_error": "In our tests its isomer shifts missed 27 measured ones by 0.12 mm/s on average, and its splittings were typically a quarter off, and too large for tin(II)."}, "notes": ["The parameters are for atoms at rest. Velocities are for the γ ray of 23.87 keV. The splitting has the sign of eQVzz, for the excited level's tabulated quadrupole moment Q of −132 mb (Stone, IAEA, INDC(NDS)-0833, 2021).", "The isomer shift is against CaSnO₃ or SnO₂, from the density at the nucleus by a straight line that is fitted to the measured shifts of 27 sites. How well it ranks similar crystals hasn't been tested.", "Spin–orbit coupling is left out, which can move the gradients at and beside Sn. In our tests it moved some heavy elements' by next to nothing, and Bi's in Bi₂Se₃ by over half.", "The remaining notes are on the crystal's structure and ground state.", "r²SCAN puts Cu's and Ag's filled d levels too high, so such a compound's gap is typically 1 to 2 eV too narrow, and can close."], "values": {"sites": {"Sn": {"isomer_shift_mm_per_s": 0.76, "quadrupole_splitting_mm_per_s": -0.04, "Vzz_1e21_V_per_m2": 0.45, "asymmetry": 0, "Vzz_axis": "along c"}}}, "structure": {"cell": {"a": 6.399, "c": 11.936}, "sites": [["Li", "2c", "1/3", "2/3", 0.25], ["Ag", "2b", 0, 0, 0], ["Sn", "2d", "2/3", "1/3", 0.25], ["Cl", "12i", 0.0112, 0.359, 0.6321]], "relaxed_in": "r²SCAN", "starting_structure": "a calculated one from the Alexandria database"}, "ground_state": {"method": "r²SCAN", "program": "dft", "energy_above_hull_meV_per_atom": 8, "magnetic_order": "none"}, "notes_on_the_results": {"notes": ["By Löwdin's projections, Sn's valence shell holds 1.07 s and 1.75 p electrons, of which the p orbital along the axis of Vzz holds 0.57 electrons, and the two across it 0.59 each on average. These counts move charge from anions to cations, so they compare only between sites with like neighbours, and to about 0.03 electron. In our tests an imbalance of under 0.2 electron followed the gradient poorly. In a few test crystals an s electron was worth about +3.6 mm/s of shift, and a p electron −0.4."]}, "run_times": {"this_property": ["r²SCAN single point with electric field gradients (18 atoms, 144 k-points): 23 s on 4 vCPUs (Intel Xeon).", "r²SCAN single point (18 atoms, 144 k-points): 39 s on 4 vCPUs (Intel Xeon).", "Together these used 4.1 vCPU-minutes."]}}